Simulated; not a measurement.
{"formula": "Ti6Co2Pt", "space_group": "Immm", "property": "magnetic ground state among collinear orders", "method": {"name": "r²SCAN", "program": "dft", "known_error": "On metals of V to Ni other than oxides and halides in our tests, it told rightly whether a magnet has a net moment or is an antiferromagnet in 82 of 96, made strong magnets' net moments 14% too large on average, and gave moments to 13 of 22 that have no magnetic order. Its competing phases and elements may have used any of our builds. Put on one zero, their energies agreed within 0.13 meV per atom in nine of ten, but about one magnetic run in fifty ended in another state."}, "notes": ["The values leave out spin–orbit coupling.", "r²SCAN puts the magnetic metals Cr, Fe and Co too low in energy beside many of their compounds, so one that has been made can seem unstable, most of all where that element is among its competing phases."], "structure": {"cell": {"a": 8, "b": 8.155, "c": 8.427}, "sites": [["Ti", "8l", 0, 0.2118, 0.1745], ["Ti", "8m", 0.2953, 0, 0.2398], ["Ti", "8n", 0.3138, 0.2916, 0], ["Co", "4e", 0.152, 0, 0], ["Co", "4i", 0, 0, 0.3575], ["Pt", "2b", 0, 0.5, 0.5], ["Pt", "2d", 0.5, 0, 0.5]], "relaxed_in": "r²SCAN", "starting_structure": "a calculated one from the Alexandria database"}, "values": {"magnetic_order": "none", "kind_of_order_is_decided_in_this_method": true, "net_moment_μB_per_formula_unit": 0.0}, "ground_state": {"method": "r²SCAN", "program": "dft", "energy_above_hull_meV_per_atom": 116}, "notes_on_the_results": {"notes": ["No lower state came from starting with parallel or opposed spins."]}}